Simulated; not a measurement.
{"formula": "Co4Nb2O9", "space_group": "P-3c1", "property": "the electronic and static permittivities, Born charges and optical vibrations at Γ", "method": {"name": "the dielectric response, starting from the crystal as relaxed in PBE0", "program": "our DFT code", "as_run": ["Our DFT code calculated the response to a field and the vibrations at Γ by perturbation theory in PBE0, for the relaxed crystal, in its magnetic order. The force constants come from a coarser k-mesh than usual, on which soft polar vibrations come out too soft."], "in_general": "Perturbation theory gives the electronic permittivity and, except in most magnets, the Born charges. Where it can't take the ground state's functional, another stands in. Harmonic vibrations give the ions' part. Against measurements, r²SCAN's electronic permittivity was typically 5% off (HSE06's 2%), at worst 31% high or 66% low, and the top frequency 3%. Across 120 crystals, r²SCAN's static permittivity was typically 4% off below 20, and 21% above. Our DFT code gives the electrons' response and force constants. A repeat uses VASP. Our own scripts take slopes where runs give only forces or Berry phases, impose symmetry and sum rules, find the modes, and apply Gonze and Lee's formulas."}, "notes": ["Our DFT code calculated the response to a field and the vibrations at Γ by perturbation theory in PBE0, for the relaxed crystal, in its magnetic order. The force constants come from a coarser k-mesh than usual, on which soft polar vibrations come out too soft."], "caution": "Some of these results are doubtful; see the notes after them.", "structure": {"cell": {"a": 5.169, "c": 14.091}, "sites": [["Co", "4d", "1/3", "2/3", 0.0155], ["Co", "4d", "1/3", "2/3", 0.3049], ["Nb", "4c", 0, 0, 0.1417], ["O", "6f", 0.2865, 0, 0.25], ["O", "12g", 0.0226, 0.3403, 0.9155]], "relaxed_in": "PBE0", "starting_structure": "a measured one from the Crystallography Open Database"}, "values": {"electronic_permittivity": null, "static_permittivity": null, "refractive_index": null, "birefringence": null, "lowest_optical_vibration_at_Γ_in_cm⁻¹": null, "highest_vibration_at_Γ_without_the_longitudinal_shift_in_cm⁻¹": null, "highest_vibration_at_Γ_with_the_longitudinal_shift_in_cm⁻¹": null}, "notes_on_the_results": {"notes": ["This tool's values are printed only as calculated, and are too unsure to count as results. It has a soft vibration that may be polar, which may need a finer k-mesh than is used for a cell of this size.", "Electronic permittivity ε∞, with the ions held: 4.87 in the plane of a and b and 4.50 along c, with a mean of 4.75. Well below the gap and above the vibrations, the mean gives a refractive index of 2.178, and the birefringence is 0.087, with the lower index for a field along c.", "Born charges in e, as means over directions: Co1 +2.55, Co2 +2.21 (principal values +1.89, +2.38 and +2.38), Nb +6.15, O1 −2.44 (principal values −3.03, −2.73 and −1.57), O2 −2.42 (principal values −4.11, −1.79 and −1.35).", "Static permittivity, with the ions free and the cell held: 17.1 in the plane of a and b and 20.2 along c, with a mean of 18.1. Of the 13.4 that the ions add to the mean, 2.71 comes from the vibration at 260 cm⁻¹ (kinetic energy 70% O and 29% Nb), 2.24 from that at 252 cm⁻¹ (73% O and 25% Co) and 1.30 from that at 376 cm⁻¹ (88% O). The lowest vibration that adds 0.1 or more is at 58 cm⁻¹ (40% Co, 39% Nb and 21% O), and adds 0.81. The polar vibrations' mean frequency, weighted by what each adds and taken over inverse squares, is 177 cm⁻¹.", "Optical vibrations at Γ, without the longitudinal shift, run from 58 to 808 cm⁻¹, and number 87. The lowest one's kinetic energy is 40% Co, 39% Nb and 21% O, and the highest one's 95% O. With the field that a long polar wave brings, the polar vibrations reach 789 cm⁻¹ at most, so the highest frequency is still the 808 of one that isn't polar."], "on_the_method": {"caveats": ["This tool's values are printed only as calculated, and are too unsure to count as results. It has a soft vibration that may be polar, which may need a finer k-mesh than is used for a cell of this size."]}}, "run_times": {"this_calculation": ["Our DFT code, PBE0 DFPT Γ-point phonons with their ground state (30 atoms, 36 k-points, spin-polarised): 4.2 h on 32 vCPUs (AMD EPYC).", "Our DFT code, PBE0 single point (30 atoms, 36 k-points, spin-polarised): 1.8 min on 16 vCPUs (Intel Xeon).", "Our DFT code, PBE0 DFPT permittivity and Born charges with their ground state (30 atoms, 36 k-points, spin-polarised): 39 min on 32 vCPUs (AMD EPYC).", "Together these used 156 vCPU-hours."]}}